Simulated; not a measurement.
{"formula": "Si3N4", "space_group": "P6_3/m", "property": "point defect", "of": {"defect": "Au on Si's site"}, "method": {"name": "HSE06 supercell at one k-point, with the atoms relaxed from where r²SCAN left them after a search in PBEsol, and corrected for its size", "program": "VASP 6.6.1, with our DFT code for the band gap and the permittivities, and pydefect 0.10.1 for the correction", "known_error": "Twelve levels of V to Ni in five semiconductors, none an oxide or halide, lay 0.2 eV too near the valence band on average and up to 0.75; those tests had no relaxation in the hybrid and no 4d or 5d guest. This method failed a later check on impurities of many sorts, though it would have passed without the cases in Ge. It missed 11 of 52 measured levels, and we allowed at most a fifth. With each missed one put at a band edge, it was off by 17% of the gap on average, and a guess of mid-gap by 24%. That leaves out 54 more, which it hadn't settled or hadn't been run for. Of the 33 in hosts other than Ge it missed 2, and was off by 9%, against that guess's 24%."}, "notes": ["Where Au has a partly filled d or f shell, its levels are less sure, since its starting structures and spins come from semilocal functionals, and a hybrid too can misplace such a shell.", "Each charge's spin was chosen at a k-point that splits degenerate levels, and in PBEsol unless another came close there, so a higher one may be the true one. Only the nearest neighbours are listed, so longer bonds may be left out.", "Spin–orbit coupling is left out, though it is strong in the 5d shell of Au, so any level or spin that involves that shell is less sure.", "The remaining notes are on the crystal's structure and ground state.", "The gap in r²SCAN is typically 20 to 30% too narrow, by our tests."], "caution": "Some of these results are doubtful; see the notes after them.", "structure": {"cell": {"a": 7.606, "c": 2.906}, "sites": [["Si", "6h", 0.1755, 0.4061, 0.25], ["N", "2c", "1/3", "2/3", 0.25], ["N", "6h", 0.3303, 0.2991, 0.25]], "relaxed_in": "r²SCAN", "starting_structure": "a measured one from the Crystallography Open Database"}, "values": {"host_band_gap_eV": 5.77, "stable_charges": [1, 0, -1, -2, -3], "transition_levels": [{"charges": "+1/0", "above_valence_band_eV": 0.38, "below_conduction_band_eV": 5.39}, {"charges": "0/-1", "above_valence_band_eV": 1.3, "below_conduction_band_eV": 4.47}, {"charges": "-1/-2", "above_valence_band_eV": 2.4, "below_conduction_band_eV": 3.37}, {"charges": "-2/-3", "above_valence_band_eV": 3.37, "below_conduction_band_eV": 2.4}], "capture_of_a_carrier": {"charge_before": -3, "captures": "hole", "zero_phonon_line_eV": 3.37, "relaxation_energy_eV": 0.99, "mean_phonon_energy_meV": 64, "huang_rhys_factor": null, "classical_barrier_to_nonradiative_capture_eV": 1.43, "emission_peak_if_radiative_eV": 2.38, "emission_width_at_300_K_eV": 0.64}}, "ground_state": {"method": "r²SCAN", "program": "our DFT code", "energy_above_hull_meV_per_atom": 0, "magnetic_order": "none"}, "notes_on_the_results": {"notes": ["Charges from +3 to −3 were calculated, in a supercell of 84 atoms whose images lie 9.6 Å apart. There, at one mean-value k-point, away from Γ, VASP relaxed 39 defect structures with PBEsol, and then, with r²SCAN, the best at each charge that the defect held. A relaxation stops, often at its first step in the second functional, once it is predicted to gain under 4 meV more in the first or 8 meV in the second, and that gain is counted. One that runs out of steps may have up to 50 meV left. The size correction (after Kumagai and Oba) uses a static permittivity of 7.7.", "VASP then relaxed the perfect cell and seven of the defect's structures in HSE06, on the same lattice. The perfect cell's atoms hardly moved. The valence-band top is the perfect cell's highest level, moved by r²SCAN's step from its k-point to the true top, and the gap of 5.8 eV is HSE06's by our DFT code.", "With r²SCAN, VASP also ran the states that are stable or nearly so in a larger supercell, of 168 atoms whose images lie 13.2 Å apart, but at a charge of +2, a carrier that was held in the first cell didn't stay localised there. So they all keep the first cell's energies, of which that state's is less sure than usual.", "As the Fermi level rises through the gap, the defect's charge goes from +1 to 0, then −1, then −2, then −3. (+1/0) lies 0.38 eV above the valence-band top and 5.39 eV below the conduction-band bottom. (0/−1) lies 1.30 eV above the valence-band top and 4.47 eV below the conduction-band bottom. (−1/−2) lies 2.40 eV above the valence-band top and 3.37 eV below the conduction-band bottom. (−2/−3) lies 3.37 eV above the valence-band top and 2.40 eV below the conduction-band bottom.", "Counting from the valence-band top, the study from r²SCAN's energies, in the same gap, has (+1/0) at 0.68 eV; (0/−1) at 1.57 eV; (−1/−2) at 2.61 eV; (−2/−3) at 3.38 eV.", "At a charge of −1, it has 4 N at 1.96 to 2.21 Å, where Si had 4 N at 1.73 Å, and lies 0.4 Å off the site. At a charge of −2, with one unpaired electron and 80% of the atoms' spin on one Au and one N, it has 4 N at 2.02 to 2.18 Å, where Si had 4 N at 1.73 Å, and lies 0.3 Å off the site. At a charge of 0, with one unpaired electron and 66% of the atoms' spin on one Au and one N, it has 4 N at 1.94 to 2.13 Å, where Si had 4 N at 1.73 Å, and lies 0.4 Å off the site. At a charge of −3, it has 4 N at 2.01 to 2.40 Å, where Si had 4 N at 1.73 Å, and lies 0.6 Å off the site, and one N atom has moved 0.9 Å away from the defect's site. At a charge of +1, with two unpaired electrons and 69% of the atoms' spin on two N and one Au, it has 4 N at 1.93 to 2.13 Å, where Si had 4 N at 1.73 Å, and lies 0.3 Å off the site.", "The defect's own relaxation in HSE06 gained 0.05 eV at +3, 0.16 eV at +2, 0.04 eV at +1, 0.03 eV at 0, 0.03 eV at −1, 0.04 eV at −2 and 0.03 eV at −3.", "At a charge of −3 the defect can capture a hole from the valence-band top, which frees 3.37 eV. The atoms then move, by 4.9 amu^½ Å in mass-weighted distance, and give 0.99 eV to phonons, so the emission peaks at 2.38 eV. Of that relaxation, 0.17 eV is the correction for the cell's size, mostly for the ions' polarisation beyond it. The motion and its forces are only those within the cell. By the forces that set off that motion, the phonons' mean energy is 64 meV, and so the Huang–Rhys factor is 16. That makes the band 0.59 eV wide at half its height in the cold, and 0.64 eV at 300 K. The two states' parabolas cross 1.4 eV up, which is the classical barrier to capture without light. Any error in HSE06's gap passes into these energies. Stiff modes rule the phonons' mean energy, and far softer ones the atoms' motion, so that Huang–Rhys factor can't be trusted. This isn't the light of a transition within Au's own d or f shells, which wasn't calculated. In our one test, HSE06 put the emission of C in GaN 0.6 eV too low.", "In r²SCAN another spin lay about as low at a charge of +1 and −1. The hybrid may not have been run with that spin, so such a charge may be more stable than it seems here.", "HSE06 often makes so wide a gap too narrow, by a few tenths of an eV or, in the widest, by over 2 eV, so levels may lie further from one edge or both than is given, and one just inside the true gap may be missed.", "The functionals r²SCAN, HSE06 and DD-RSH-CAM agree that this defect can turn positive (a donor level) or negative (an acceptor level), and that it is stable at a charge of +1, 0, −1, −2 and −3. A level counts here however deep it is, and needn't dope the crystal. Of the levels that can be compared, (+1/0) differs most: r²SCAN, HSE06 and DD-RSH-CAM put it 12%, 7% and 15% of the way up their gaps, and differ by 8% of the gap. These results aren't independent: each hybrid starts from r²SCAN's structures and spins and tries no other charge, and r²SCAN takes HSE06's band edges.", "Across a series of dopants on Si's site in this crystal, r²SCAN, HSE06 and DD-RSH-CAM mostly agree on the trend of the levels that all three give as values. Among 17 dopants, 121 pairs of those levels have the same charges and lie at least 5% of the gap apart in some functional, and all three put 120 of these pairs in the same order. That leaves out any level that one of them doesn't settle, on which they may agree less. On whether a dopant can turn positive, negative, both or neither anywhere in the gap, they agree for 11 of the 12 whose stable charges all three give."]}, "run_times": {"this_property": ["Our DFT code, r²SCAN single point (14 atoms, 72 k-points): 5 s on 4 vCPUs (AMD EPYC).", "Our DFT code, HSE06 single point with band energies (14 atoms, 63 k-points, bands at 6 k-points): 34 s on 16 vCPUs (AMD EPYC).", "Our DFT code, r²SCAN single point with band energies (14 atoms, 160 k-points, bands at 4 k-points): 6 s on 4 vCPUs (AMD EPYC).", "Our DFT code, r²SCAN DFPT Γ-point phonons, permittivity and Born charges with their ground state (14 atoms, 72 k-points, further k-points of its own for the field's response): 18 s on 16 vCPUs (AMD EPYC).", "pydefect, finite-size charge corrections, 58 runs: 1 to 3 s each on 4 vCPUs, summing to 2.5 min.", "Its runs, timed or not, include those on the perfect crystal, and the semilocal search for the defect's structures."]}}